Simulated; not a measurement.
{"material": "Ni(001) on MgSiN₂(010) (β-NaFeO₂ structure)", "family": "metal films on covalent crystals", "design": {"metal": "Ni(001)", "substrate": "MgSiN2(010)"}, "interface": "Ni(001) on MgSiN₂(010) (β-NaFeO₂ structure)", "metal_structure": "fcc", "model": "A clean film on a clean face, at 0 K. It is strained to a common cell with at least six of its atoms to a layer, and never to a smaller one or a multiple of that, even where the two lattices match, so it usually meets the face at many different sites. The work of adhesion is the work to part them, or twice the metal's surface energy if that is less. The contact angle follows from it by the Young–Dupré equation.", "method": "r²SCAN+rVV10 with PAW at 450 eV, in the DFT code. The learned potential PET-MAD searched for the face's reconstruction and the film's placing, and DFT relaxed the lowest that it found, with the ceramic's lower half held and the film's outer layers rigid. There is no dipole correction. Each material's crystal and surface energy, and an insulator's band edges, were calculated once beforehand, and aren't among this design's timed runs.", "check_against_measurements": {"summary": "This method failed its check. The work of adhesion was compared with published wetting, mostly read at second hand. Nearly all is of liquid drops, whose works were divided by 0.78, the median ratio of the liquids' measured tensions to the calculated surface energies. On 27 pairs, changes were 0.65 J/m² off, where 0.45 was allowed and predicting none gives 0.61, and the values were 0.7 J/m² too high on average, perhaps because the measured faces were oxidised. Changes of metal on one crystal were 0.44 off, against 0.70, and changes of crystal 0.92, against 0.36. The angle was not scored, and the height and the barrier are unchecked. Only six of the listed crystals were compared, and no film of Sb, Bi or a compound.", "properties": {}}, "warnings": ["The pair was screened for reactions by a potential with no spin, which can miss this metal's."], "work_of_adhesion_J_per_m2": 2.31, "work_to_part_J_per_m2": 2.31, "work_to_part_before_sides_relax_J_per_m2": 3.35, "work_to_part_by_PET_MAD_J_per_m2": 2.01, "given_back_as_sides_relax_J_per_m2": {"film": 0.32, "ceramic": 0.71}, "contact_angle_degrees": 102, "metal_surface_energy_J_per_m2": 2.91, "ceramic_surface_energy_mean_of_both_faces_J_per_m2": 2.35, "first_layer_above_highest_ceramic_atom_angstrom": 1.66, "first_layer_to_nearest_ceramic_atom": {"Ni–N": {"least_angstrom": 1.99, "mean_angstrom": 2.38, "film_atoms": 9, "film_atoms_near_the_least": 6, "near_means_within_angstrom": 0.35}, "Ni–Si": {"least_angstrom": 2.31, "mean_angstrom": 2.83, "film_atoms": 9, "film_atoms_near_the_least": 4, "near_means_within_angstrom": 0.35}, "Ni–Mg": {"least_angstrom": 2.44, "mean_angstrom": 2.88, "film_atoms": 9, "film_atoms_near_the_least": 5, "near_means_within_angstrom": 0.35}}, "in_the_top_angstrom_of_a_cell_of_the_bare_face": "2 N, 1 Mg and 1 Si", "area_angstrom2": 52.4, "film_principal_strains": [0.0122, -0.0425], "angle_as_laid_between_film_shortest_in_plane_bond_and_face_shortest_repeat_degrees": 46.6, "k_mesh": [4, 4, 1], "electron_barrier_with_HSE06_edges_eV": 3.1, "ceramic_HSE06_gap_on_its_mesh_eV": 5.58, "barrier_range_over_the_middle_atoms_eV": 0.26, "barrier_definition": "The bulk's HSE06 conduction edge, lined up on the electrostatic potential at the slab's middle atoms, less the slab's r²SCAN+rVV10 Fermi level. The range is the span of those atoms' line-ups. That span is between single sites of a thin, relaxed slab, and isn't the mean's error. In 173 test designs the innermost atoms alone moved the mean by at most about 0.25 eV.", "bulk_HSE06_and_r2SCAN_edges_seconds_on_16_CPUs": 57, "crystals": ["MgSiN₂ is indexed in Pna21, with a = 5.263 Å, b = 6.444 Å, c = 4.979 Å, as DFT relaxed it. It started from the Materials Project's entry mp-3677, which PET-MAD relaxed first."], "structure_relaxed_by_PET_MAD": {"cell_angstrom": [[4.979, 5.263, 0.0], [-4.979, 5.263, 0.0], [0.0, 0.0, 29.661]], "elements": ["N", "N", "Si", "Si", "Mg", "Mg", "N", "N", "N", "N", "Mg", "Mg", "Si", "Si", "N", "N", "N", "N", "Si", "Si", "Mg", "Mg", "N", "N", "N", "N", "Mg", "Mg", "Si", "Si", "N", "N", "N", "N", "Si", "Si", "Mg", "Mg", "N", "N", "N", "N", "Mg", "Mg", "Si", "Si", "N", "N", "N", "N", "Si", "Si", "Mg", "Mg", "N", "N", "N", "N", "Mg", "Mg", "Si", "Si", "N", "N", "Ni", "Ni", "Ni", "Ni", "Ni", "Ni", "Ni", "Ni", "Ni", "Ni", "Ni", "Ni", "Ni", "Ni", "Ni", "Ni", "Ni", "Ni", "Ni", "Ni", "Ni", "Ni", "Ni", "Ni", "Ni", "Ni", "Ni", "Ni", "Ni", "Ni", "Ni", "Ni", "Ni", "Ni", "Ni", "Ni"], "positions_angstrom": [[2.018, 3.154, 5.5], [-2.961, 3.154, 5.5], [2.571, 4.611, 5.992], [-2.408, 4.611, 5.992], [-0.007, 8.346, 5.652], [-0.007, 3.083, 5.652], [4.196, 4.98, 5.897], [-0.783, 4.98, 5.897], [-3.268, 5.535, 7.119], [1.711, 5.535, 7.119], [-2.54, 7.409, 7.232], [2.439, 7.409, 7.232], [-0.022, 0.374, 7.292], [-0.022, 5.637, 7.292], [-0.446, 7.321, 7.475], [-0.446, 2.058, 7.475], [-0.446, 9.952, 8.716], [-0.446, 4.689, 8.716], [0.003, 2.996, 8.892], [0.003, 8.259, 8.892], [2.423, 4.809, 8.953], [-2.556, 4.809, 8.953], [1.733, 2.875, 9.087], [1.733, 8.138, 9.087], [-0.759, 7.638, 10.322], [-0.759, 2.374, 10.322], [-0.06, 5.708, 10.502], [-0.06, 0.445, 10.502], [-2.489, 7.524, 10.52], [2.49, 7.524, 10.52], [-2.935, 5.836, 10.713], [2.043, 5.836, 10.713], [2.051, 3.207, 11.936], [-2.933, 3.207, 11.936], [2.491, 4.896, 12.13], [-2.487, 4.896, 12.132], [-0.064, 8.334, 12.141], [-0.06, 3.075, 12.138], [4.221, 5.012, 12.308], [-0.758, 5.008, 12.326], [-3.243, 5.518, 13.566], [1.733, 5.51, 13.57], [-2.549, 7.458, 13.731], [2.428, 7.453, 13.73], [0.004, 0.377, 13.725], [0.004, 5.615, 13.754], [-0.439, 7.304, 13.961], [-0.444, 2.061, 13.94], [-0.461, 9.942, 15.104], [-0.452, 4.666, 15.171], [-0.003, 2.981, 15.369], [0.006, 8.284, 15.338], [2.399, 4.824, 15.425], [-2.533, 4.819, 15.414], [1.714, 2.896, 15.557], [1.731, 8.16, 15.582], [-0.801, 7.732, 16.76], [-0.745, 2.229, 16.751], [-0.168, 5.743, 16.916], [-0.066, 0.266, 16.883], [-2.53, 7.542, 16.985], [2.516, 7.473, 16.969], [-2.853, 5.824, 17.239], [1.982, 5.827, 17.232], [-2.136, 13.811, 18.941], [-0.316, 12.419, 18.711], [-3.708, 15.515, 18.82], [-3.707, 11.935, 18.877], [-1.953, 10.324, 18.706], [-5.405, 13.681, 18.589], [-0.266, 15.291, 19.167], [1.581, 13.732, 18.894], [-1.904, 17.008, 18.957], [-2.029, 15.42, 20.736], [-0.299, 13.661, 20.737], [1.315, 11.952, 20.622], [-3.762, 13.721, 20.599], [-1.977, 11.992, 20.617], [-0.37, 10.237, 20.538], [-5.285, 11.908, 20.67], [-3.534, 10.181, 20.69], [-1.89, 8.417, 20.641], [-1.975, 13.692, 22.428], [-0.315, 11.938, 22.428], [-3.634, 15.446, 22.428], [-3.634, 11.938, 22.428], [-1.975, 10.183, 22.428], [-5.294, 13.692, 22.428], [-0.315, 15.446, 22.428], [1.344, 13.692, 22.428], [-1.975, 17.201, 22.428], [-1.975, 15.446, 24.161], [-0.315, 13.692, 24.161], [1.344, 11.938, 24.161], [-3.634, 13.692, 24.161], [-1.975, 11.938, 24.161], [-0.315, 10.183, 24.161], [-5.294, 11.938, 24.161], [-3.634, 10.183, 24.161], [-1.975, 8.429, 24.161]]}, "structure_relaxed_by_DFT": {"cell_angstrom": [[4.979, 5.263, 0.0], [-4.979, 5.263, 0.0], [0.0, 0.0, 29.661]], "elements": ["N", "N", "Si", "Si", "Mg", "Mg", "N", "N", "N", "N", "Mg", "Mg", "Si", "Si", "N", "N", "N", "N", "Si", "Si", "Mg", "Mg", "N", "N", "N", "N", "Mg", "Mg", "Si", "Si", "N", "N", "N", "N", "Si", "Si", "Mg", "Mg", "N", "N", "N", "N", "Mg", "Mg", "Si", "Si", "N", "N", "N", "N", "Si", "Si", "Mg", "Mg", "N", "N", "N", "N", "Mg", "Mg", "Si", "Si", "N", "N", "Ni", "Ni", "Ni", "Ni", "Ni", "Ni", "Ni", "Ni", "Ni", "Ni", "Ni", "Ni", "Ni", "Ni", "Ni", "Ni", "Ni", "Ni", "Ni", "Ni", "Ni", "Ni", "Ni", "Ni", "Ni", "Ni", "Ni", "Ni", "Ni", "Ni", "Ni", "Ni", "Ni", "Ni", "Ni", "Ni"], "positions_angstrom": [[2.018, 3.154, 5.5], [-2.961, 3.154, 5.5], [2.571, 4.611, 5.992], [-2.408, 4.611, 5.992], [-0.007, 8.346, 5.652], [-0.007, 3.083, 5.652], [4.196, 4.98, 5.897], [-0.783, 4.98, 5.897], [-3.268, 5.535, 7.119], [1.711, 5.535, 7.119], [-2.54, 7.409, 7.232], [2.439, 7.409, 7.232], [-0.022, 0.374, 7.292], [-0.022, 5.637, 7.292], [-0.446, 7.321, 7.475], [-0.446, 2.058, 7.475], [-0.446, 9.952, 8.716], [-0.446, 4.689, 8.716], [0.003, 2.996, 8.892], [0.003, 8.259, 8.892], [2.423, 4.809, 8.953], [-2.556, 4.809, 8.953], [1.733, 2.875, 9.087], [1.733, 8.138, 9.087], [-0.759, 7.638, 10.322], [-0.759, 2.374, 10.322], [-0.06, 5.708, 10.502], [-0.06, 0.445, 10.502], [-2.489, 7.524, 10.52], [2.49, 7.524, 10.52], [-2.935, 5.836, 10.713], [2.043, 5.836, 10.713], [2.048, 3.205, 11.935], [-2.935, 3.205, 11.935], [2.493, 4.894, 12.129], [-2.486, 4.893, 12.13], [-0.061, 8.334, 12.137], [-0.058, 3.076, 12.132], [4.224, 5.008, 12.299], [-0.756, 5.005, 12.317], [-3.241, 5.518, 13.56], [1.736, 5.511, 13.564], [-2.542, 7.454, 13.731], [2.427, 7.452, 13.735], [0.004, 0.374, 13.715], [0.006, 5.616, 13.743], [-0.435, 7.304, 13.943], [-0.445, 2.059, 13.92], [-0.471, 9.936, 15.086], [-0.459, 4.667, 15.151], [-0.002, 2.983, 15.347], [-0.002, 8.277, 15.334], [2.407, 4.822, 15.421], [-2.53, 4.813, 15.406], [1.714, 2.905, 15.533], [1.724, 8.167, 15.572], [-0.811, 7.714, 16.747], [-0.748, 2.223, 16.712], [-0.148, 5.725, 16.907], [-0.049, 0.28, 16.85], [-2.545, 7.533, 16.966], [2.515, 7.467, 16.954], [-2.885, 5.824, 17.198], [1.99, 5.83, 17.202], [-2.135, 13.804, 18.967], [-0.319, 12.43, 18.689], [-3.72, 15.502, 18.826], [-3.712, 11.944, 18.884], [-1.952, 10.313, 18.707], [-5.406, 13.703, 18.607], [-0.278, 15.318, 19.181], [1.568, 13.734, 18.91], [-1.915, 17.024, 18.962], [-2.04, 15.426, 20.733], [-0.3, 13.67, 20.738], [1.308, 11.954, 20.624], [-3.76, 13.717, 20.614], [-1.972, 11.995, 20.618], [-0.372, 10.238, 20.573], [-5.288, 11.902, 20.688], [-3.53, 10.186, 20.684], [-1.896, 8.415, 20.653], [-1.978, 13.692, 22.447], [-0.318, 11.938, 22.447], [-3.637, 15.447, 22.447], [-3.637, 11.938, 22.447], [-1.978, 10.184, 22.447], [-5.297, 13.692, 22.447], [-0.318, 15.447, 22.447], [1.341, 13.692, 22.447], [-1.978, 17.201, 22.447], [-1.978, 15.447, 24.18], [-0.318, 13.692, 24.18], [1.341, 11.938, 24.18], [-3.637, 13.692, 24.18], [-1.978, 11.938, 24.18], [-0.318, 10.184, 24.18], [-5.297, 11.938, 24.18], [-3.637, 10.184, 24.18], [-1.978, 8.429, 24.18]]}, "run_times": ["search of a film's placings with PET-MAD (100 atoms): 51 s on 16 vCPUs (AMD EPYC).", "r²SCAN+rVV10 relaxation of a slab, 5 runs (36 to 100 atoms): 87 to 2,123 s each on 16 vCPUs (AMD EPYC, Intel Xeon).", "r²SCAN+rVV10 levels of a slab (100 atoms): 235 s on 16 vCPUs (Intel Xeon)."]}